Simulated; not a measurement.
{"property": "binding energies and charge levels of a defect pair", "host": "α-quartz SiO₂", "formula": "SiO2", "space_group": "P3_221", "defect": "Hf on a site of Si next to Hf on a site of Si", "symbol": "Hf_Si–Hf_Si", "method": "The defects' values and the gaps are calculated by DFT, and not measured. The main ones are the hybrid HSE06's, with PBE0's and r²SCAN's beside them where those were obtained. The program is the DFT code, a plane-wave PAW code, at 420 eV, with one mean-value k-point in each supercell. In every functional the cell is held at r²SCAN's lattice, and the host's sites and the distances between them are r²SCAN's. At each charge r²SCAN relaxed many starts in the small cell (sites, bonds made or broken, spins and random moves), and the best of those in the main cell. HSE06 then relaxed the best few at the charges that might be stable, with further starts where a carrier might settle on one atom. PBE0, whose gap is wider, relaxed HSE06's lowest states again. Charged cells have Kumagai and Oba's correction (Phys. Rev. B 89, 195205), by our own code, with the static permittivity. Band edges are the perfect crystal's in the same functional, a hybrid's from a coarse mesh plus r²SCAN's change to a fine one, and they aren't shifted to the measured gap. As a check of the size, r²SCAN's lowest structures were relaxed again in the large cell. There is no spin–orbit coupling, dispersion term or vibrational energy. Each run's spin is collinear and fixed. Open shells with no net spin were tried only on dangling bonds in a covalent crystal, or where some moments had turned over by themselves. Holes on separate anions were mostly tried only with parallel spins, so their net spin is undecided.", "known_error": "Against 60 measured levels of pairs, most of them in Si and none a deep one in an oxide, this method's HSE06 missed by 0.09 eV on average and by at most 0.42, so close levels or spins may be in the wrong order, and 14 of the 60 came out metastable or at or beyond a band's edge. Against 18 measured binding energies HSE06 missed by 0.21 eV on average and by at most 0.74, nearly always binding too strongly. Other functionals' values weren't checked against measurements. Levels in wide-gap oxides and nitrides are probably less sure, since they move with the share of exact exchange. The large cell moved about 95% of r²SCAN's levels and bindings by 0.09 eV or less, though it tends to move a layered host's further. Searching 61 defects again, with three times the random moves, found a lower state in HSE06 for 5 of them, by 0.2 to 0.5 eV, and at 7 of 183 stable charges.", "definitions": "The two parts are nearest neighbours of their kinds of site, and an interstitial lies beside its partner or on an atom beside it. A binding energy is the separate parts' energy less the pair's, so it's positive where they attract. At a fixed charge the parts share it in the cheapest way that their counted states allow, which may leave a hole (h⁺) or an electron (e⁻) to the crystal. At a given Fermi level each has its own stable charge, and electrons come and go at that level. A neutral defect is the lowest of its neutral state and its charged ones with their carriers given to the crystal, at the band's edge or self-trapped. Each charge has the lowest sites, shape and spin that were found for it, so a level may join states on unlike sites. Levels are thermodynamic. Stable charges, structures and unlabelled values are HSE06's. A level at or just beyond an edge is of a localised state, and may lie inside the real gap, above all where HSE06's is too narrow. Another functional's values are for the same charges, from its own valence band, and may lie outside its own gap. They're left out where no such state was obtained in it, or its lowest isn't counted. A state isn't counted if a carrier has over 30% of its weight spread on the far half of the atoms, so shallow, hydrogen-like levels are missing, and such a donor or acceptor shows as charged across the gap. Nor is one in which the host breaks down at an extreme charge, by joining its anions with more holes than the parts bring or by further atoms leaving their sites, though most that have a milder charge's shape do count, as do most pairs with v_O at +2. Such states weren't searched in full. A state's energy is its cell's less the perfect cell's, with its electrons exchanged at the valence band's top and no reservoir for its atoms. Its nearest atoms are in Å from its middle. An atom's moment is the spin in its share of the cell, which can be a neighbour's dangling bond's. A small v is a vacancy.", "notes_with_values_in_HSE06_unless_they_name_another_method": ["Some of these results are doubtful; see the notes after them."], "band_gap_eV": {"HSE06": 7.78, "PBE0": 8.55, "r2SCAN": 6.6}, "binding_energies": {"at_fixed_charge": [{"reaction": "Hf_Si(0) + Hf_Si(0) + h⁺ → Hf_Si–Hf_Si(+1)", "binding_eV": {"HSE06": 0.31}}, {"reaction": "Hf_Si(0) + Hf_Si(0) → Hf_Si–Hf_Si(0)", "binding_eV": {"HSE06": -0.27, "PBE0": -0.27, "r2SCAN": -0.24, "r2SCAN_in_the_large_cell": -0.23}}, {"reaction": "Hf_Si(-1) + Hf_Si(0) → Hf_Si–Hf_Si(-1)", "binding_eV": {"HSE06": 0.39, "PBE0": 0.4, "r2SCAN": 0.38, "r2SCAN_in_the_large_cell": 0.44}}], "by_fermi_level_in_HSE06": [{"fermi_level": "the valence band's top", "reaction": "Hf_Si(0) + Hf_Si(0) → Hf_Si–Hf_Si(+1) + e⁻", "binding_eV": {"HSE06": 0.31}}, {"fermi_level": "mid-gap", "reaction": "Hf_Si(0) + Hf_Si(0) → Hf_Si–Hf_Si(0)", "binding_eV": {"HSE06": -0.27}}, {"fermi_level": "the conduction band's bottom", "reaction": "Hf_Si(0) + Hf_Si(0) + e⁻ → Hf_Si–Hf_Si(-1)", "binding_eV": {"HSE06": 0.4}}], "between_neutral_defects_in_HSE06": {"binding_eV": {"HSE06": -0.27}, "with_their_carriers_in_the_crystal": []}}, "stable_charges_in_HSE06": [1, 0, -1], "charge_transition_levels": [{"transition": "(+1/0)", "above_valence_band_eV": {"HSE06": 0.58, "PBE0": 0.98, "r2SCAN": -0.18, "r2SCAN_in_the_large_cell": -0.26}, "below_conduction_band_in_HSE06_eV": 7.2}, {"transition": "(0/-1)", "above_valence_band_eV": {"HSE06": 7.12, "PBE0": 7.51, "r2SCAN": 6.19, "r2SCAN_in_the_large_cell": 6.18}, "below_conduction_band_in_HSE06_eV": 0.66}], "parts_alone": {"Hf_Si": {"stable_charges_in_HSE06": [0], "charge_transition_levels": [], "levels_at_or_just_beyond_an_edge_in_HSE06": [{"transition": "(0/-1)", "above_valence_band_eV": {"HSE06": 7.77, "PBE0": 8.18, "r2SCAN": 6.81, "r2SCAN_in_the_large_cell": 6.85}, "below_conduction_band_in_HSE06_eV": 0.01, "below_conduction_band_in_PBE0_eV": 0.37}]}}, "states": [{"method": "HSE06", "charge": 1, "stable_for_fermi_levels_eV": [0.0, 0.58], "net_spin_μB": 1, "structure": "One Hf lies 0.40 Å from a 4-fold site of Si, with 4 O at 1.90 to 2.09 Å. One Hf lies between the sites, with 6 O at 1.91 to 2.84 Å. A 4-fold site of Si is empty, 2.72 Å from the Hf and 1.12 Å from the Hf. Those two atoms are 3.79 Å apart. Its largest moments, in μB, are 0.87 on O.", "energy_eV": {"HSE06": -30172.019}, "of_which_Kumagai_Oba_correction_eV": 0.73, "nearest_atoms": ["Hf -1.67 0.45 -1.30", "Hf 1.22 -0.50 0.96", "O 0.21 0.76 -0.45", "O -0.40 -1.56 0.81", "O -3.01 -0.09 -0.06", "O 2.40 -0.47 -0.53", "O -1.80 -0.85 -2.69", "O -2.37 2.00 -2.18", "O 0.75 1.11 1.94"], "next_state_found": {"method": "HSE06", "higher_by_eV": {"HSE06": 0.1}, "net_spin_μB": 1, "structure": "One Hf lies 0.42 Å from a 4-fold site of Si, with 4 O at 1.90 to 2.08 Å. One Hf lies between the sites, with 6 O at 1.91 to 2.68 Å. A 4-fold site of Si is empty, 2.74 Å from the Hf and 1.19 Å from the Hf. Those two atoms are 3.89 Å apart. Its largest moments, in μB, are 0.84 on O and 0.12 on O."}}, {"method": "HSE06", "charge": 0, "stable_for_fermi_levels_eV": [0.58, 7.12], "net_spin_μB": 0, "structure": "One Hf lies on a 4-fold site of Si, with 4 O at 1.91 to 1.93 Å. One Hf lies 0.45 Å from a 4-fold site of Si, with 4 O at 1.90 to 1.93 Å. Those two atoms are 3.47 Å apart.", "energy_eV": {"HSE06": -30171.438}, "of_which_Kumagai_Oba_correction_eV": 0, "nearest_atoms": ["Hf -1.36 0.31 -1.04", "Hf 1.36 -0.31 1.04", "O 0.42 0.54 -0.38", "O 3.05 -0.55 0.16", "O -1.91 2.01 -1.74", "O 1.22 1.01 2.43", "O -1.39 -1.04 -2.41", "O -2.50 -0.32 0.39", "O 0.25 -1.85 1.41"], "next_state_found": {"method": "HSE06", "higher_by_eV": {"HSE06": 0.06}, "net_spin_μB": 0, "structure": "One Hf lies on a 4-fold site of Si, with 4 O at 1.90 to 1.93 Å. One Hf lies 0.47 Å from a 4-fold site of Si, with 4 O at 1.90 to 1.92 Å. Those two atoms are 3.50 Å apart."}}, {"method": "HSE06", "charge": -1, "stable_for_fermi_levels_eV": [7.12, 7.78], "net_spin_μB": 1, "structure": "One Hf lies on a 4-fold site of Si, with 4 O at 1.95 to 1.98 Å. One Hf lies on a 4-fold site of Si, with 4 O at 1.93 to 1.97 Å. Those two atoms are 3.04 Å apart. Its largest moments, in μB, are 0.39 on Hf and 0.24 on Hf.", "energy_eV": {"HSE06": -30164.319}, "of_which_Kumagai_Oba_correction_eV": -0.024, "nearest_atoms": ["Hf -0.36 1.18 0.89", "Hf 0.36 -1.18 -0.89", "O -1.11 0.03 -0.53", "O 1.54 -0.62 -2.33", "O -0.92 2.86 0.06", "O -1.41 0.50 2.39", "O 1.53 -1.98 0.46", "O -0.62 -2.77 -1.51", "O 1.38 1.63 1.74"], "next_state_found": {"method": "HSE06", "higher_by_eV": {"HSE06": 0.03}, "net_spin_μB": 1, "structure": "One Hf lies on a 4-fold site of Si, with 4 O at 1.95 to 1.97 Å. One Hf lies on a 4-fold site of Si, with 4 O at 1.95 to 1.98 Å. Those two atoms are 3.02 Å apart. Its largest moments, in μB, are 0.34 on Hf, 0.30 on Hf and 0.10 on O."}}, {"method": "HSE06", "charge": -2, "stable_for_fermi_levels_eV": null, "net_spin_μB": 0, "structure": "One Hf lies on a 4-fold site of Si, with 4 O at 1.96 to 2.00 Å. One Hf lies 0.40 Å from a 4-fold site of Si, with 4 O at 1.91 to 2.01 Å. Those two atoms are 3.04 Å apart.", "energy_eV": {"HSE06": -30156.089}, "of_which_Kumagai_Oba_correction_eV": 0.576}], "search": {"charges_tried": [-2, -1, 0, 1], "r2SCAN_relaxations_in_the_small_cell": 186, "r2SCAN_relaxations_in_the_main_cell": 25, "HSE06_relaxations": 16}, "host_crystal": {"lattice": "relaxed in r²SCAN", "primitive_cell_Å": ["4.9208 0.0000 0.0000", "-2.4604 4.2615 0.0000", "0.0000 0.0000 5.4165"], "atoms_Å": ["Si 2.3079 0.0000 3.6110", "Si -1.1539 1.9987 1.8055", "Si 1.3064 2.2628 0.0000", "O -1.0889 3.1153 2.9720", "O 0.3069 1.7608 1.1665", "O 0.7820 3.6469 4.7775", "O 3.2424 0.6146 2.4444", "O 1.3715 1.1462 4.2499", "O 2.7673 2.5007 0.6389"], "static_permittivity_in_r2SCAN_xx_yy_zz": [4.4, 4.4, 4.6], "supercells": {"small": {"atoms": 72, "nearest_image_Å": 10.1}, "main": {"atoms": 144, "nearest_image_Å": 13, "matrix": [[-2, 1, 0], [-2, -3, 0], [2, 1, 2]], "k_point": [0.23, -0.23, -0.25]}, "large": {"atoms": 288, "nearest_image_Å": 16.9}}}, "notes_on_the_results": {"notes_with_values_in_HSE06_unless_they_name_another_method": ["Hf_Si–Hf_Si(-2) has a state in which atoms of the host have left their sites to take the further electrons, which isn't counted. It would lie under the more positive charges for a Fermi level above 7.34 eV.", "Hf_Si(-2) has a state in which atoms of the host have left their sites to take the further electrons, which isn't counted. It would lie under the more positive charges for a Fermi level above 7.18 eV."]}, "run_times": ["search of many r²SCAN relaxations, four at a time, in the small cell, 5 runs (72 atoms): 669 to 1,276 s each on 16 vCPUs (AMD EPYC).", "r²SCAN relaxation, in the main cell, 26 runs: 29 to 262 s each on 8 vCPUs (AMD EPYC, Intel Xeon).", "HSE06 band edges, in the primitive cell (9 atoms): 14 s on 32 vCPUs (AMD EPYC).", "r²SCAN band edges, in the primitive cell, 2 runs (9 atoms): 5 to 16 s each on 32 vCPUs (AMD EPYC).", "HSE06 relaxation, in the main cell, 17 runs: 5 to 23 s each on one H100.", "r²SCAN relaxation, in the large cell: 27 s on 32 vCPUs (AMD EPYC).", "r²SCAN relaxation, in the large cell, 3 runs: 6 to 10 s each on one H100.", "PBE0 relaxation, in the main cell, 4 runs: 5 to 10 s each on one H100.", "PBE0 band edges, in the primitive cell (9 atoms): 12 s on 32 vCPUs (AMD EPYC)."]}